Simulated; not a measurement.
{"series": "Al(C2H5)(Cp)* → Al(C2H5)* + (Cp)* (Cp is cyclopentadienyl, C5H5), on the clean faces of conductors", "what_changes": "the face", "about": "These values are gathered from the members' own records, and the series may have further members that aren't given here. A pair of members is compared in the methods that have both. The methods disagree on it if two put it in opposite orders, each by more than any stated margin, and it's otherwise too close to tell if one is within that margin. Signs are counted likewise. A percentage is null where the mean size is within the margin. Agreement between methods doesn't show that they're right.", "quantities": [{"quantity": "the reaction's energy, in eV", "methods_and_checks": ["Plane-wave PAW DFT. rev-vdW-DF2 made the structures and vibrations, from starts that learned potentials proposed, and r²SCAN+rVV10, optB88-vdW and RPBE are single points on those structures. optB88-vdW is close kin to rev-vdW-DF2, so their agreement shows little, and RPBE has no dispersion, so it binds large fragments too weakly. A star marks what is adsorbed. Each fragment is alone in its cell on a clean face, where a film that grows is crowded and rough. Energies are electronic, with no zero-point energy unless they say so. Against 9 binding energies of H, O and small molecules on Ru, Rh and Ir, derived from measurements, the mean absolute error was 0.33 eV (29% of the mean size) in rev-vdW-DF2, 0.49 (43%) in r²SCAN+rVV10, 0.33 (29%) in optB88-vdW and 0.29 (25%) in RPBE. In rev-vdW-DF2, all of them were too strong. RPBE's error is mostly that of NH₃ and two alkanes, which it binds too weakly or not at all. In rev-vdW-DF2, 7 differences between them of over 0.2 eV (0.61 on average) were 25% off, and 100% had the right sign. So rev-vdW-DF2 missed our pass mark (0.2 eV and 25%, with differences under 50% off and 85% right in sign). Trends between faces are barely tested. No measured case had a halogen, a precursor or a large ligand, or was on Mo or a compound. In all 26 whole reactions that were checked against tabulated enthalpies (of metal halides, carbonyls and RuO₄), all four methods put the way from the gaseous precursor to the film too far uphill, by a mean 1.6 to 1.9 eV a molecule (47% to 57% of the mean size). Their spread doesn't show this error, and how it's shared among the steps is unknown."], "members": [{"member": "Al₃Sc(111)", "rev-vdW-DF2": -0.9, "r²SCAN+rVV10": -0.97, "optB88-vdW": -0.85}, {"member": "Al₃Ta(110)", "rev-vdW-DF2": 0.09, "r²SCAN+rVV10": 0.17, "optB88-vdW": 0.06, "RPBE": -0.12}, {"member": "Al₃Ti(110)", "rev-vdW-DF2": -0.05, "r²SCAN+rVV10": -0.04, "optB88-vdW": -0.06, "RPBE": -0.27}, {"member": "CoAl(110)", "note": "Al(C2H5)(Cp)* has a ring that lies on the slab, and holds its Al by only one carbon, so it's well on the way to splitting.", "rev-vdW-DF2": 0.17, "r²SCAN+rVV10": 0.25, "optB88-vdW": 0.15, "RPBE": -0.02}, {"member": "D0₂₃-ZrAl₃(110)", "rev-vdW-DF2": -0.27, "r²SCAN+rVV10": -0.35, "optB88-vdW": -0.25, "RPBE": -0.47}, {"member": "IrAl(110)", "note": "Al(C2H5)(Cp)* has a ring that lies on the slab, and holds its Al by only one carbon, so it's well on the way to splitting.", "rev-vdW-DF2": 0.18, "r²SCAN+rVV10": 0.32, "optB88-vdW": 0.1, "RPBE": -0.07}, {"member": "NiAl(100)", "note": "Al(C2H5)(Cp)* has a ring that lies on the slab, and holds its Al by only one carbon, so it's well on the way to splitting.", "rev-vdW-DF2": -1.07, "r²SCAN+rVV10": -1.25, "optB88-vdW": -1.03, "RPBE": -1.35}, {"member": "NiAl(110)", "rev-vdW-DF2": -0.12, "r²SCAN+rVV10": -0.34, "optB88-vdW": 0.08, "RPBE": 0.07}, {"member": "Ni₂Al₃(10-11)", "note": "Al(C2H5)(Cp)* has a ring that lies on the slab, and holds its Al by only one carbon, so it's well on the way to splitting.", "rev-vdW-DF2": -0.61, "r²SCAN+rVV10": -0.59, "optB88-vdW": -0.63, "RPBE": -0.76}, {"member": "RhAl(110)", "note": "Al(C2H5)(Cp)* has a ring that lies on the slab, and holds its Al by only one carbon, so it's well on the way to splitting.", "rev-vdW-DF2": 0.03, "r²SCAN+rVV10": 0.12, "optB88-vdW": -0.03, "RPBE": -0.19}, {"member": "RuAl(100)", "rev-vdW-DF2": 0.33, "r²SCAN+rVV10": 0.55, "optB88-vdW": 0.34, "RPBE": 0.08}, {"member": "RuAl(110)", "note": "Al(C2H5)(Cp)* has a ring that lies on the slab, and holds its Al by only one carbon, so it's well on the way to splitting.", "rev-vdW-DF2": -0.33, "r²SCAN+rVV10": -0.46, "optB88-vdW": -0.28, "RPBE": -0.52}, {"member": "γ-TiAl(110)", "rev-vdW-DF2": -0.21, "r²SCAN+rVV10": -0.17, "optB88-vdW": -0.23, "RPBE": -0.42}, {"member": "η₂-CuAl(001)", "rev-vdW-DF2": -0.38, "r²SCAN+rVV10": -0.3, "optB88-vdW": -0.38, "RPBE": -0.63}, {"member": "θ-CuAl₂(001)", "rev-vdW-DF2": -0.2, "r²SCAN+rVV10": -0.19, "optB88-vdW": -0.09, "RPBE": -0.36}, {"member": "θ-CuAl₂(101)", "rev-vdW-DF2": -0.09, "r²SCAN+rVV10": -0.16, "optB88-vdW": 0.0, "RPBE": -0.17}]}, {"quantity": "the barrier, as the rise from the reactants to the highest of them, the top and the products, in eV", "methods_and_checks": ["Plane-wave PAW DFT. rev-vdW-DF2 made the structures and vibrations, from starts that learned potentials proposed, and r²SCAN+rVV10, optB88-vdW and RPBE are single points on those structures. optB88-vdW is close kin to rev-vdW-DF2, so their agreement shows little, and RPBE has no dispersion, so it binds large fragments too weakly. A star marks what is adsorbed. Each fragment is alone in its cell on a clean face, where a film that grows is crowded and rough. Energies are electronic, with no zero-point energy unless they say so. Against 15 barriers of small molecules on Ru, Rh, Ir and NiAl, derived from measurements (three are those of functionals that match molecular beams, one of them RPBE), the mean absolute error was 0.41 eV (46% of the mean size) in rev-vdW-DF2, 0.50 (55%) in r²SCAN+rVV10, 0.35 (39%) in optB88-vdW and 0.16 (18%) in RPBE. On average rev-vdW-DF2 put the 7 from the gas 0.56 eV (77%) too low, the 5 splittings on the surface 0.29 eV (31%) too low and the 3 recombinations 0.28 eV (22%) too high. In rev-vdW-DF2, 29 differences between them of over 0.2 eV (0.87 on average) were 58% off, and 86% had the right sign. So rev-vdW-DF2 missed our pass mark (0.2 eV and 25%, with differences under 50% off and 85% right in sign). RPBE met it. Trends between faces are barely tested. No measured case had a halogen, a precursor or a large ligand, or was on Mo or a silicide. In all 26 whole reactions that were checked against tabulated enthalpies (of metal halides, carbonyls and RuO₄), all four methods put the way from the gaseous precursor to the film too far uphill, by a mean 1.6 to 1.9 eV a molecule (47% to 57% of the mean size). Their spread doesn't show this error, and how it's shared among the steps is unknown."], "members": [{"member": "Al₃Sc(111)", "rev-vdW-DF2": 0.16, "r²SCAN+rVV10": 0.12, "optB88-vdW": 0.17, "RPBE": 0.15}, {"member": "Al₃Ta(110)", "note": "On a rigid slab the saddle has no imaginary mode, so its lowest one is left out of the rates.", "rev-vdW-DF2": 0.26, "r²SCAN+rVV10": 0.28, "optB88-vdW": 0.23, "RPBE": 0.15}, {"member": "Al₃Ti(110)", "note": "On a rigid slab the saddle has no imaginary mode, so its lowest one is left out of the rates.", "rev-vdW-DF2": 0.19, "r²SCAN+rVV10": 0.2, "optB88-vdW": 0.17, "RPBE": 0.16}, {"member": "CoAl(110)", "note": "Al(C2H5)(Cp)* has a ring that lies on the slab, and holds its Al by only one carbon, so it's well on the way to splitting.", "rev-vdW-DF2": 0.45, "r²SCAN+rVV10": 0.6, "optB88-vdW": 0.4, "RPBE": 0.33}, {"member": "D0₂₃-ZrAl₃(110)", "note": "On the lowest proposed path DFT found no saddle, and its start relaxed straight to the products.", "rev-vdW-DF2": 0.0, "r²SCAN+rVV10": 0.0, "optB88-vdW": 0.0, "RPBE": 0.0}, {"member": "IrAl(110)", "note": "Al(C2H5)(Cp)* has a ring that lies on the slab, and holds its Al by only one carbon, so it's well on the way to splitting. ", "r²SCAN+rVV10": 1.4, "optB88-vdW": 1.19, "RPBE": 1.12}, {"member": "NiAl(100)", "note": "Al(C2H5)(Cp)* has a ring that lies on the slab, and holds its Al by only one carbon, so it's well on the way to splitting.", "rev-vdW-DF2": 0.39, "r²SCAN+rVV10": 0.37, "optB88-vdW": 0.43, "RPBE": 0.32}, {"member": "NiAl(110)", "note": "In DFT a rough band between a minimum of the reactants and one of the products showed no saddle above both, so the top is the highest minimum on it.", "rev-vdW-DF2": 0.24, "r²SCAN+rVV10": 0.15, "optB88-vdW": 0.32, "RPBE": 0.43}, {"member": "Ni₂Al₃(10-11)", "note": "Al(C2H5)(Cp)* has a ring that lies on the slab, and holds its Al by only one carbon, so it's well on the way to splitting. On a rigid slab the saddle has no imaginary mode, so its lowest one is left out of the rates.", "rev-vdW-DF2": 0.01, "r²SCAN+rVV10": 0.06, "optB88-vdW": 0.0, "RPBE": 0.0}, {"member": "RhAl(110)", "note": "Al(C2H5)(Cp)* has a ring that lies on the slab, and holds its Al by only one carbon, so it's well on the way to splitting.", "rev-vdW-DF2": 0.27, "r²SCAN+rVV10": 0.34, "optB88-vdW": 0.21, "RPBE": 0.18}, {"member": "RuAl(100)", "r²SCAN+rVV10": 1.42, "optB88-vdW": 0.85, "RPBE": 0.85}, {"member": "RuAl(110)", "note": "Al(C2H5)(Cp)* has a ring that lies on the slab, and holds its Al by only one carbon, so it's well on the way to splitting.", "rev-vdW-DF2": 0.14, "r²SCAN+rVV10": 0.16, "optB88-vdW": 0.13, "RPBE": 0.08}, {"member": "γ-TiAl(110)", "note": "In DFT a rough band between a minimum of the reactants and one of the products showed no saddle above both, so the top is the highest minimum on it.", "rev-vdW-DF2": 0.12, "r²SCAN+rVV10": 0.16, "optB88-vdW": 0.09, "RPBE": 0.05}, {"member": "η₂-CuAl(001)", "rev-vdW-DF2": 0.03, "r²SCAN+rVV10": 0.09, "optB88-vdW": 0.01, "RPBE": 0.04}, {"member": "θ-CuAl₂(001)", "note": "The Al–C distance is already 2.66 Å in the minimum before this saddle, as such a bond is stretched in the reactant too. On a rigid slab the saddle has no imaginary mode, so its lowest one is left out of the rates.", "rev-vdW-DF2": 0.03, "r²SCAN+rVV10": 0.04, "optB88-vdW": 0.02, "RPBE": 0.0}, {"member": "θ-CuAl₂(101)", "rev-vdW-DF2": 0.19, "r²SCAN+rVV10": 0.24, "optB88-vdW": 0.22, "RPBE": 0.14}]}]}